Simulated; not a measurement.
{"formula": "Pd4AuZn5", "space_group": "P4/mmm", "property": "relaxed structure and formation energy", "method": {"name": "r²SCAN", "program": "dft", "known_error": "On alloys and other crystals with few anions or none in our tests, it missed measured formation enthalpies by 0.05 eV per atom and volumes by 1.5% on average. Its competing phases and elements may have used any of our builds. Put on one zero, their energies agreed within 0.13 meV per atom in nine of ten, but about one magnetic run in fifty ended in another state."}, "notes": ["A learned potential took the relaxation's first steps, and DFT finished it. No distortion of lower symmetry was looked for, except any that an order of spins or orbitals brings, so the crystal may be unstable against one.", "The values with spin–orbit coupling rest on a further run, with no atom moved. All the others leave it out.", "The hull is built from a list of measured and predicted phases of these elements, in the same method. Most of those were relaxed by a learned potential and then loosely by DFT, which in a few left the potential's cell as it was.", "In our tests the cohesive energies of 22 transition metals missed by 0.4 eV per atom on average, and a compound carries its elements' errors in proportion.", "The states at the Fermi level are averaged over about 0.1 eV.", "A label such as Pd1 counts that element's sites, in the structure's order.", "The formation energy is relative to fcc Pd (ferromagnetic in r²SCAN, unlike the real metal; the moments lower that metal by about 10 meV per Pd atom), fcc Au and hcp Zn.", "Our list of phases has no other structure of this formula, so none was compared."], "values": {"formation_energy_eV_per_atom": -0.515, "energy_above_hull_meV_per_atom": 8, "cohesive_energy_eV_per_atom": 3.23, "band_gap_eV": 0.0, "states_at_fermi_level_per_eV_per_atom": 0.24, "unenhanced_sommerfeld_coefficient_mJ_per_K2_per_mol_of_atoms": 0.57, "density_g_per_cm3": 11.04, "volume_Å3_per_atom": 14.28, "magnetic_order": "none", "formation_energy_with_spin_orbit_eV_per_atom": -0.515, "band_gap_with_spin_orbit_eV": 0.0, "states_at_fermi_level_with_spin_orbit_per_eV_per_atom": 0.24, "dimensions_of_bonding": 3, "is_polar": false, "nearest_neighbours_Å": {"Pd–Zn": 2.63, "Au–Zn": 2.76}, "neighbours": {"Pd1": "8 Zn (4 at 2.63 and 4 at 2.64 Å) and 4 Pd at 2.91 Å", "Pd2": "8 Zn at 2.64 Å and 4 Pd at 2.91 Å", "Au": "8 Zn at 2.76 Å and 4 Au at 2.91 Å [cuboctahedron]", "Zn1": "8 Pd at 2.64 Å and 4 Zn at 2.91 Å", "Zn2": "4 Pd at 2.63 Å, 4 Au at 2.76 Å and 4 Zn at 2.91 Å", "Zn3": "8 Pd at 2.64 Å and 4 Zn at 2.91 Å"}, "shortest_distances_of_other_pairs_Å": {"Pd–Au": 3.5}, "lowest_mixture_of_other_formulas": [{"formula": "PdZn", "space_group": "P4/mmm", "share_of_atoms": 0.8, "formation_energy_eV_per_atom": -0.596, "structure_is_from": "the Materials Project"}, {"formula": "AuZn", "space_group": "P2_13", "share_of_atoms": 0.2, "formation_energy_eV_per_atom": -0.232, "structure_is_by_analogy": true}], "energy_above_that_mixture_meV_per_atom": 8}, "structure": {"cell": {"a": 2.906, "c": 16.912}, "sites": [["Pd", "2g", 0, 0, 0.2067], ["Pd", "2g", 0, 0, 0.4022], ["Au", "1a", 0, 0, 0], ["Zn", "1d", 0.5, 0.5, 0.5], ["Zn", "2h", 0.5, 0.5, 0.1093], ["Zn", "2h", 0.5, 0.5, 0.3043]], "relaxed_in": "r²SCAN", "before_relaxation": {"source": "a calculated one from the Alexandria database", "space_group": "P4/mmm", "cell": {"a": 3.066, "c": 15.741}, "sites": [["Pd", "2g", 0, 0, 0.2081], ["Pd", "2g", 0, 0, 0.4033], ["Au", "1a", 0, 0, 0], ["Zn", "1d", 0.5, 0.5, 0.5], ["Zn", "2h", 0.5, 0.5, 0.1101], ["Zn", "2h", 0.5, 0.5, 0.3057]]}}, "notes_on_the_results": {"notes": ["The AuZn in the mixture lies 10 meV per atom below a measured form, which is in space group Pm-3m (COD 1510322).", "No lower state came from starting with parallel spins."]}, "run_times": {"relaxation_and_ground_state": ["The learned potential PET-MAD, first guess at the structure, which DFT may not use (10 atoms): 14 s on 4 vCPUs (AMD EPYC).", "r²SCAN single point, 5 runs (10 atoms): from 10 s (288 k-points, light settings) to 18 s (576 k-points) on 4 vCPUs (AMD EPYC), summing to 72 s.", "r²SCAN relaxation, 2 runs (10 atoms): 12 s (324 k-points, 7 steps) and 14 s (576 k-points, 4 steps) on 16 vCPUs (AMD EPYC).", "r²SCAN single point with band energies (10 atoms, 392 k-points, bands at 175 k-points): 10 s on 16 vCPUs (AMD EPYC).", "r²SCAN single point with density of states (10 atoms, 162 k-points, 1,296-point k-mesh for the density of states): 24 s on 4 vCPUs (AMD EPYC).", "r²SCAN+SOC single point with density of states (10 atoms, 162 k-points, 1,296-point k-mesh for the density of states): 26 s on 16 vCPUs (AMD EPYC).", "Together these used 24 vCPU-minutes."]}}